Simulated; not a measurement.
{"step": "NbCp(CO)3* → NbCp(CO)2* + CO*", "abbreviations": {"Cp": "cyclopentadienyl, C5H5"}, "face": "NbSi₂(10-12)", "about": "Part of a network of reactions for the thermal atomic layer deposition of NbSi2 on itself. The slab was cut from the crystal at rev-vdW-DF2's lattice (a = 4.810, c = 6.607 Å), and is 7.6 Å thick, with its lowest 52% of atoms held and Si outermost. In rev-vdW-DF2 it had the lowest surface energy, by only 1 to 3%, of 24 endings of 6 low-index faces that aren't polar, each in its smallest cell, at chemical potentials midway between those of the film's equilibria with its two neighbouring solids. In rev-vdW-DF2's tests of this slab with Cl, CO and an adatom, a finer k-mesh than the energies' moved an energy of adsorption by up to 0.006 eV (0.5%), a wider cell (where the site was the same) by 0.01 eV (1.0%), and more held layers by 0.03 eV (2.5%), where the percentages are of those energies' mean size.", "method": "Plane-wave PAW DFT in our DFT code. rev-vdW-DF2 made the structures and vibrations, from starts that learned potentials proposed, and r²SCAN+rVV10, optB88-vdW and RPBE are single points on those structures. optB88-vdW is close kin to rev-vdW-DF2, so their agreement shows little, and RPBE has no dispersion, so it binds large fragments too weakly. A star marks what is adsorbed. Each fragment is alone in its cell on a clean face, where a film that grows is crowded and rough. Energies are electronic, with no zero-point energy unless they say so. The slab is Nb36Si80, with its lowest 60 atoms held, in a cell of 2.05 nm² by 25 Å, with a dipole correction. Its k-mesh is 2×2 shifted for structures and 2×2 shifted for energies, which are extrapolated from a Gaussian smearing of 0.2 eV. Each energy had a search for lower electronic states. rev-vdW-DF2's also tested for a magnet, and the other methods have spin only where it found one. Wavenumbers are with the slab held still, so by the reduced mass the stretch of a bond to one of its atoms is too low, by up to about half where that atom is much the lighter. Reactants and products are each at their lowest found, and apart, from runs that aren't among those timed here. Atoms count as bonded within 1.22 times the sum of their covalent radii plus 0.1 Å, and hollows of different stacking aren't told apart.", "search": "The learned potential PET-MAD began 18 scans and 40 guesses with the bonds half made, and refined the lowest, which it also tried at 24 other places. Another learned potential climbed from 32 copies of the lowest tops. A second search began from a low pose of NbCp(CO)3* that DFT had relaxed, and DFT also tried pulling that apart. DFT tried 2 of the lowest paths, and a lower one may exist. Moves between sites and conformers are taken to be faster than the step. One calculator jumped between all these structures, which is the likely cause of any warning on its trajectory's energy.", "known_errors": ["Against 15 barriers of small molecules on Ru, Rh, Ir and NiAl, derived from measurements (three are those of functionals that match molecular beams, one of them RPBE), the mean absolute error was 0.41 eV (46% of the mean size) in rev-vdW-DF2, 0.50 (55%) in r²SCAN+rVV10, 0.35 (39%) in optB88-vdW and 0.16 (18%) in RPBE. On average rev-vdW-DF2 put the 7 from the gas 0.56 eV (77%) too low, the 5 splittings on the surface 0.29 eV (31%) too low and the 3 recombinations 0.28 eV (22%) too high. In rev-vdW-DF2, 29 differences between them of over 0.2 eV (0.87 on average) were 58% off, and 86% had the right sign. So rev-vdW-DF2 missed our pass mark (0.2 eV and 25%, with differences under 50% off and 85% right in sign). RPBE met it. Trends between faces are barely tested. No measured case had a halogen, a precursor or a large ligand, or was on Mo or a silicide.", "In all 26 whole reactions that were checked against tabulated enthalpies (of metal halides, carbonyls and RuO₄), all four methods put the way from the gaseous precursor to the film too far uphill, by a mean 1.6 to 1.9 eV a molecule (47% to 57% of the mean size). Their spread doesn't show this error, and how it's shared among the steps is unknown.", "A random 162 steps were searched again on PET-MAD alone, about three times as hard and from another seed. In rev-vdW-DF2 its top was over 0.1 eV lower (about 14% of a typical barrier) in 24, and that much higher in 11. Only 10 of the lower ones were converged saddles that lead to the products, and those were at most 0.5 eV lower.", "As a test of the program alone, VASP made r²SCAN+rVV10 single points on the same structures for 1099 steps of smaller fragments without spin. Its barriers differed from our DFT code's by a mean 0.004 eV (0.6% of their mean size), and by at most 0.03."], "outcome": "The top is a saddle that was converged on DFT's forces, with a negative curvature along its mode. DFT relaxations from its two sides gave the structures before and after it. Those could stop at 0.05 eV/Å, so either may be a shelf and no true minimum.", "top_above_the_reactants_eV": {"rev-vdW-DF2": 0.45, "r²SCAN+rVV10": 0.46, "optB88-vdW": 0.5, "RPBE": 0.32, "range": "0.18 eV, 42% of their mean size (0.05 eV without RPBE)"}, "reaction_energy_eV": {"rev-vdW-DF2": -0.62, "r²SCAN+rVV10": -0.75, "optB88-vdW": -0.55, "RPBE": -0.55, "range": "0.20 eV, 32% of their mean size (0.20 eV without RPBE)", "signs": "agree"}, "rates": {"about": "By transition-state theory, at kT/h over the highest in free energy of the top and the two sides, with no tunnelling, diffusion or count of equivalent paths. Where two fragments meet, a constant is per site, and is to be multiplied by both coverages. The adsorbate's atoms vibrate harmonically on a rigid slab, with imaginary modes and those under 50 cm⁻¹ raised to that, which understates the entropy of what is loosely bound.", "°C": [200, 300, 400], "forward": {"rev-vdW-DF2_zero_point_change_to_the_top_eV": -0.05, "rev-vdW-DF2_prefactor_over_the_top_at_300_°C_per_s": "1.4e+13", "log10_rate_constant_per_s": {"rev-vdW-DF2": [8.9, 9.7, 10.2], "r²SCAN+rVV10": [8.8, 9.6, 10.2], "optB88-vdW": [8.3, 9.2, 9.8], "RPBE": [10.3, 10.8, 11.2], "range": [2.0, 1.6, 1.4], "range_without_RPBE": [0.6, 0.5, 0.4]}}, "backward": {"rev-vdW-DF2_zero_point_change_to_the_top_eV": -0.02, "rev-vdW-DF2_prefactor_over_the_top_at_300_°C_per_s": "4.4e+13", "log10_rate_constant_per_s": {"rev-vdW-DF2": [2.3, 4.4, 5.8], "r²SCAN+rVV10": [0.9, 3.2, 4.8], "optB88-vdW": [2.6, 4.6, 6.0], "RPBE": [4.5, 6.2, 7.4], "range": [3.6, 3.0, 2.6], "range_without_RPBE": [1.7, 1.4, 1.2]}}}, "in_rev-vdW-DF2": {"apart": {"NbCp(CO)3*": "Nb to 1 Nb and 3 Si; C to 2 Nb and 1 Si; O to 1 Nb", "NbCp(CO)2*": "Nb to 2 Nb and 1 Si; C to 1 Nb and 1 Si; O to 1 Si; C to 1 Nb and 2 Si", "CO*": "C to 1 Nb"}, "along_the_path": {"before": {"eV_against_the_top_on_the_structures_mesh": -0.18, "parting_Nb1–O17_Å": 2.37, "bonded": "Nb to 1 Nb and 2 Si; C to 2 Nb and 1 Si; O to 1 Nb; C to 1 Nb"}, "top": {"eV_against_the_top_on_the_structures_mesh": 0.0, "parting_Nb1–O17_Å": 3.18, "bonded": "Nb to 1 Nb and 2 Si; C to 2 Nb and 1 Si; O to 1 Nb; C to 1 Nb"}, "after": {"eV_against_the_top_on_the_structures_mesh": -0.09, "parting_Nb1–O17_Å": 3.84, "bonded": "Nb to 1 Nb and 2 Si; C to 1 Nb and 1 Si; O to 1 Nb; C to 1 Nb"}}, "at_the_top": {"bonds_to_the_slab_Å": {"Nb1–Si(s)": [2.63, 2.66], "Nb1–Nb(s)": [3.18], "C14–Si(s)": [2.18], "C14–Nb(s)": [2.39, 2.5], "O15–Nb(s)": [2.23], "C16–Nb(s)": [2.12]}, "own_bonds_Å": {"Nb1–C2": 2.42, "Nb1–C4": 2.43, "C2–C4": 1.42, "Nb1–C6": 2.41, "C4–C6": 1.42, "Nb1–C8": 2.39, "C6–C8": 1.42, "Nb1–C10": 2.38, "C2–C10": 1.43, "C8–C10": 1.43, "Nb1–C12": 2.09, "C12–O13": 1.16, "Nb1–C14": 2.12, "C14–O15": 1.27, "C16–O17": 1.17}, "bader_charge_e": -0.88, "bader_charges_e": {"Nb1": 1.45, "C2": -0.14, "C4": -0.14, "C6": -0.12, "C8": -0.12, "C10": -0.15, "C12": 0.74, "O13": -1.1, "C14": -0.03, "O15": -1.13, "C16": 0.64, "O17": -1.16}, "work_function_eV": {"clean": 4.98, "with_it": 4.55}, "d_band_centre_of_the_bonded_atoms_when_clean_eV": 0.62, "largest_move_of_a_slab_atom_Å": 0.22, "wavenumbers_cm-1": "68i 42 49 55 65 90 94 105 127 133 156 241 300 321 332 349 353 379 396 398 403 420 444 465 593 594 786 809 822 825 826 881 907 995 1003 1047 1051 1109 1245 1297 1341 1358 1412 1418 1825 1924 3123 3132 3139 3146 3155", "structure_Å": "Nb1 0.00 0.00 1.76; C2 -1.29 1.61 3.01; H3 -1.23 2.67 2.79; C4 -2.22 0.70 2.45; H5 -2.98 0.93 1.70; C6 -1.98 -0.59 3.00; H7 -2.52 -1.50 2.76; C8 -0.90 -0.48 3.92; H9 -0.49 -1.28 4.52; C10 -0.47 0.89 3.92; H11 0.34 1.30 4.52; C12 1.60 -1.05 2.60; O13 2.38 -1.70 3.16; C14 -0.38 -1.90 0.92; O15 -0.54 -3.11 1.28; C16 1.99 2.64 1.01; O17 1.83 2.57 2.17; Nb(s) -0.95 -0.85 -1.15; Si(s) -0.17 1.63 -0.33; Si(s) 1.47 -1.24 -0.04; Nb(s) 0.40 -3.68 -0.67; Nb(s) 2.28 2.73 -1.09"}}, "notes": ["Whatever has over nine atoms other than H is in a wider cell than the rest. Each energy is taken against its own cell's clean slab."], "notes_on_the_results": {"doubts": ["NbCp(CO)3* moves an atom of the slab by 1.4 Å, so it doesn't simply lie on the face as that was cut."]}, "run_times": ["a search for a fragment's poses with the learned potential PET-MAD (133 atoms): 1,456 s on 16 vCPUs (AMD EPYC).", "a search for a step's saddles with the learned potential PET-MAD, 2 runs (133 atoms): 1,965 to 2,217 s each on 16 vCPUs (Intel Xeon).", "rev-vdW-DF2 search for a saddle and its ends in our DFT code, with the learned potential PET-MAD choosing the steps, 3 runs (133 atoms): 4,128 to 7,398 s each on 16 vCPUs (Intel Xeon).", "rev-vdW-DF2 relaxation of a slab in our DFT code (116 atoms): 73 s on 16 vCPUs (AMD EPYC).", "rev-vdW-DF2 single point on a slab in our DFT code, with a search for lower electronic states, 3 runs (116 to 133 atoms): 48 to 345 s each on 16 vCPUs (AMD EPYC).", "r²SCAN+rVV10 single point on a slab in our DFT code, with a search for lower electronic states, 2 runs (116 to 133 atoms): 156 to 195 s each on 16 vCPUs (AMD EPYC).", "optB88-vdW single point on a slab in our DFT code, with a search for lower electronic states, 2 runs (116 to 133 atoms): 54 to 112 s each on 16 vCPUs (AMD EPYC, Intel Xeon).", "RPBE single point on a slab in our DFT code, with a search for lower electronic states, 2 runs (116 to 133 atoms): 42 to 65 s each on 16 vCPUs (AMD EPYC, Intel Xeon).", "searches for saddles and their ends with a learned potential, and not DFT (133 atoms): 48 s on one shared H100.", "rev-vdW-DF2 force constants of an adsorbate by finite differences in our DFT code, 3 runs (133 atoms): 879 to 2,241 s each on 16 vCPUs (AMD EPYC, Intel Xeon)."]}